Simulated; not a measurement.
{"material": "amorphous SiO₂/largely crystalline HfO₂ with an oxide layer of 50% Ga and 50% Gd", "family": "dipole layers between amorphous silica and largely crystalline hafnia", "design": {"dopant": "Ga", "codopant": "Gd", "share": 50}, "added_cations_1e14_per_cm2": {"Ga": 3.63, "Gd": 3.63}, "method": "Learned potentials made this structure. NEP89 quenched the two films, and PET-MAD relaxed them, and then, with every mass set to 25 u, melted the middle of the stack at 5000 K, held it at 3200 K for 4.5 ps, cooled it to 1400 K in 9 ps and then to 100 K, and relaxed it. r²SCAN in VASP at 420 eV (PAW, Γ point, dipole correction) then relaxed it for up to 12 steps, towards 0.12 eV/Å. Atoms tagged 0 stayed where the potentials put them, and those tagged 2 moved as one body. A threshold shift is the vacuum step of a blank, which is the same stack with a layer of HfO₂, less this stack's. The learned potential is poor for open 4f shells, so it melted Y in place of Gd, and only the DFT relaxation tells the two apart. There Gd is trivalent, with its 4f electrons held in the core, so their levels are left out of the gap. Our DFT code has no PAW file of Eu, Gd or Yb with 4f in the core, so VASP calculated these cells. The undoped ones are our DFT code's.", "check_against_measurements": "This method missed its check: for six elements, differences between mean shifts were 0.32 V off, where 0.25 was allowed and predicting no change gives 0.44. That supports a large change's direction, and not its size. The other quantities are unchecked. No measured shift was compared for Ga. Measured with Gd alone, in other stacks: about −0.35 V from a cap of unknown dose, though +0.11 V without the gate's silicon overlayer (Caraveo-Frescas et al., Applied Physics Letters, 2012).", "limits": "There is no silicon channel, gate metal or fixed charge, and the layer was put at the interface by hand. The potentials have no explicit long-range electrostatics. PET-MAD's energies favour large dipoles more than r²SCAN's do, so it probably exaggerates differences between layers. The slab's free faces can set its gap. The melt's height is fixed by an assumed volume for each oxide, which the added thickness mostly repeats.", "note": "This is one small glass. Its step scatters from glass to glass by 0.6 to 1.2 V, depending on the layer, so only the mean of many is a prediction. A state's shares are of its weight inside VASP's PAW spheres, and another division would give other shares.", "zero_of_the_shifts": "The blank only adds HfO₂ to HfO₂, which should shift nothing, yet its vacuum step lies 0.26 ± 0.05 V from that of the stack with no layer, for an unknown cause. So the zero of these shifts is unsure by about that much, and those from the blank were mostly more negative than the measured ones. This layer's mean shift is negative from the blank and positive from the stack with no layer, so the calculation doesn't show which way it moves a threshold.", "threshold_shift_of_all_cells_V": {"mean": -0.247, "standard_error": 0.072, "cells": 127, "mean_from_the_stack_with_no_layer": 0.017}, "r2SCAN": {"vacuum_step_hafnia_less_silica_eV": -2.605, "slab_gap_eV": 2.889, "highest_filled_state_shares": {"O": 0.97, "Si": 0.02, "Hf": 0.0, "Ga": 0.0, "Gd": 0.02}, "lowest_empty_state_shares": {"O": 0.35, "Si": 0.02, "Hf": 0.11, "Ga": 0.45, "Gd": 0.07}, "threshold_shift_V": 0.602, "largest_force_left_eV_per_angstrom": 0.168, "dopants": {"Ga": {"effective_coordination_number": 4.23, "oxygen_bond_angstrom": 1.888, "share_of_its_oxygens_on_Si": 0.44, "share_of_its_oxygens_on_Hf": 0.56}, "Gd": {"effective_coordination_number": 5.58, "oxygen_bond_angstrom": 2.31, "share_of_its_oxygens_on_Si": 0.74, "share_of_its_oxygens_on_Hf": 0.35}}, "Si_O_Si_bridges": 39, "oxygens_on_one_Si": 19, "O_O_bonds": 0}, "structure_from_the_learned_potentials": {"cell_angstrom": [10.5, 10.5, 30.0], "elements": "O O Si O Si Si Si O O O O Si O O O O O O O Si O Si O Si O Si Si O O Si O Si O O O O O Si O O Si O Si Si O O Si O O O O Si Si O O O Si O Si O O O O O O O O Si O Si Si O Hf O O Hf O Hf O O Hf O Hf O O O O O Hf Hf O O Hf O O O O Hf O O Hf O O O O O O O Hf Hf O O O O Hf O Hf O Hf Hf O O Hf Hf Hf O O Hf O O Hf O Hf O O O O Hf O Hf O O O O Ga Ga O O Ga O O Gd O O O Gd O Ga O Gd O O Gd O", "tags": "01110001101101101001010101101101101111000100010111111011000110001001110122111111122221211221121121211211112212212122222112221121222221112211212111111111111111111111", "positions_angstrom": [[1.367, 3.552, 9.494], [0.964, 4.569, 11.822], [6.961, 4.749, 10.065], [4.556, 4.396, 13.197], [2.68, 0.043, 7.698], [1.785, 3.06, 7.997], [7.221, 2.867, 6.382], [4.974, 7.046, 12.972], [8.691, 8.683, 11.277], [1.906, 1.447, 7.93], [6.757, 0.173, 11.883], [3.549, 7.706, 12.651], [5.672, 4.278, 9.086], [9.726, 3.758, 18.484], [2.542, 6.399, 12.745], [3.459, 10.0, 9.044], [7.182, 7.875, 15.526], [0.466, 3.497, 7.072], [2.461, 7.602, 9.024], [3.404, 7.794, 17.071], [6.526, 1.433, 5.981], [3.172, 1.947, 17.01], [8.234, 2.994, 7.734], [7.957, 10.114, 10.882], [9.153, 5.465, 7.004], [5.665, 5.579, 12.897], [10.331, 1.018, 12.221], [6.089, 9.77, 7.215], [9.209, 0.62, 10.958], [6.351, 1.206, 13.082], [8.081, 5.749, 9.323], [10.337, 8.723, 11.232], [3.027, 8.8, 13.69], [5.876, 3.805, 6.595], [4.68, 8.831, 17.316], [1.945, 8.48, 16.706], [6.253, 5.449, 11.367], [1.608, 3.272, 11.066], [10.291, 7.312, 8.318], [7.688, 7.738, 7.793], [4.943, 3.433, 7.906], [3.821, 6.592, 16.12], [8.811, 6.591, 8.125], [9.366, 3.856, 6.852], [3.839, 0.305, 6.551], [3.671, 8.368, 11.17], [5.399, 0.698, 6.947], [3.203, 3.078, 11.413], [8.814, 4.708, 12.911], [6.936, 2.712, 13.008], [3.265, 3.44, 16.469], [0.949, 6.008, 12.589], [8.291, 3.353, 12.286], [5.242, 8.067, 9.005], [7.837, 3.521, 10.707], [1.009, 1.823, 11.44], [3.756, 8.474, 9.576], [8.5, 3.417, 5.463], [6.584, 8.789, 8.382], [4.728, 1.625, 13.193], [0.479, 5.946, 14.161], [1.533, 9.385, 7.402], [3.312, 3.668, 7.695], [7.314, 9.8, 9.431], [6.973, 0.492, 14.479], [0.505, 9.265, 9.795], [5.182, 1.82, 8.138], [9.514, 3.08, 16.956], [3.299, 7.067, 18.638], [3.807, 2.997, 12.918], [1.046, 8.33, 8.581], [0.301, 9.811, 12.373], [8.427, 9.724, 23.003], [4.929, 0.659, 24.53], [6.607, 5.486, 14.159], [10.433, 7.574, 17.101], [6.762, 1.459, 18.671], [6.729, 2.815, 20.342], [6.659, 9.415, 18.975], [1.557, 1.766, 20.912], [10.16, 2.704, 20.408], [10.174, 5.591, 22.721], [1.422, 4.472, 23.007], [3.177, 0.336, 22.718], [3.175, 5.583, 22.712], [9.852, 8.917, 18.558], [10.177, 0.341, 22.71], [8.47, 4.168, 20.767], [1.632, 5.632, 19.117], [6.677, 7.059, 24.103], [1.425, 0.658, 24.531], [9.879, 8.8, 15.491], [3.192, 8.297, 20.434], [1.422, 3.1, 24.481], [0.311, 3.345, 16.009], [4.666, 1.236, 17.144], [4.922, 3.101, 24.485], [8.367, 5.517, 18.907], [3.174, 3.057, 22.525], [10.248, 6.444, 19.122], [5.008, 0.174, 18.934], [8.424, 5.911, 24.537], [4.93, 6.947, 20.641], [3.318, 4.465, 18.998], [1.61, 7.002, 20.59], [1.242, 5.952, 17.146], [10.175, 8.314, 22.524], [6.676, 8.312, 22.52], [6.68, 8.097, 20.467], [10.176, 7.061, 24.109], [4.926, 5.91, 24.526], [4.984, 4.213, 20.877], [10.177, 3.065, 22.523], [6.624, 4.284, 18.883], [3.177, 7.056, 24.1], [3.176, 8.309, 22.516], [10.177, 1.808, 24.105], [6.678, 0.34, 22.713], [6.677, 1.806, 24.108], [3.152, 2.928, 20.385], [8.884, 6.295, 17.047], [8.427, 0.658, 24.531], [1.426, 9.723, 23.002], [3.176, 1.806, 24.109], [10.122, 8.041, 20.442], [4.823, 1.714, 20.277], [8.425, 8.353, 24.476], [5.006, 5.524, 19.259], [4.925, 8.351, 24.474], [8.428, 3.1, 24.479], [4.925, 4.468, 23.006], [6.677, 5.587, 22.715], [8.426, 4.475, 23.008], [0.479, 0.966, 13.913], [3.079, 9.879, 19.127], [8.176, 3.683, 16.221], [1.428, 8.351, 24.475], [4.927, 9.722, 23.002], [4.951, 9.488, 20.853], [8.534, 0.206, 18.848], [1.428, 5.91, 24.532], [9.022, 1.537, 17.167], [6.671, 3.061, 22.528], [1.295, 9.441, 20.843], [1.255, 2.232, 14.899], [8.085, 9.436, 15.272], [0.301, 7.228, 11.701], [8.395, 1.631, 20.486], [6.473, 8.29, 17.164], [2.598, 1.89, 18.576], [2.194, 1.037, 16.025], [8.52, 5.553, 14.828], [1.277, 4.227, 20.633], [10.406, 0.983, 19.209], [7.545, 10.086, 16.921], [1.401, 9.635, 14.677], [2.507, 3.164, 13.931], [1.597, 0.416, 19.614], [8.288, 6.867, 20.477], [2.432, 5.137, 15.343], [9.348, 2.224, 12.746], [6.55, 6.845, 18.511], [6.862, 1.76, 16.411], [8.503, 9.421, 20.801]]}, "structure_after_r2SCAN": {"cell_angstrom": [10.5, 10.5, 30.0], "elements": "O O Si O Si Si Si O O O O Si O O O O O O O Si O Si O Si O Si Si O O Si O Si O O O O O Si O O Si O Si Si O O Si O O O O Si Si O O O Si O Si O O O O O O O O Si O Si Si O Hf O O Hf O Hf O O Hf O Hf O O O O O Hf Hf O O Hf O O O O Hf O O Hf O O O O O O O Hf Hf O O O O Hf O Hf O Hf Hf O O Hf Hf Hf O O Hf O O Hf O Hf O O O O Hf O Hf O O O O Ga Ga O O Ga O O Gd O O O Gd O Ga O Gd O O Gd O", "tags": "01110001101101101001010101101101101111000100010111111011000110001001110122111111122221211221121121211211112212212122222112221121222221112211212111111111111111111111", "positions_angstrom": [[1.367, 3.552, 9.494], [1.14, 4.711, 11.756], [6.941, 4.779, 10.024], [4.555, 4.562, 13.168], [2.68, 0.043, 7.698], [1.785, 3.06, 7.997], [7.221, 2.867, 6.382], [5.112, 7.164, 12.911], [8.745, 8.845, 11.383], [1.906, 1.447, 7.93], [6.815, 0.419, 11.697], [3.69, 7.834, 12.649], [5.672, 4.278, 9.086], [9.942, 4.172, 18.204], [2.615, 6.581, 12.817], [3.459, 10.0, 9.044], [7.416, 8.186, 15.147], [0.466, 3.497, 7.072], [2.461, 7.602, 9.024], [3.654, 8.128, 16.737], [6.526, 1.433, 5.981], [3.442, 2.24, 16.644], [8.234, 2.994, 7.734], [8.021, 10.23, 10.816], [9.153, 5.465, 7.004], [5.735, 5.672, 12.86], [10.41, 1.195, 12.132], [6.089, 9.77, 7.215], [9.296, 0.724, 10.912], [6.484, 1.412, 12.922], [8.081, 5.749, 9.323], [10.397, 8.844, 11.256], [3.299, 8.994, 13.659], [5.876, 3.805, 6.595], [4.916, 9.175, 16.949], [2.163, 8.784, 16.451], [6.251, 5.5, 11.321], [1.737, 3.366, 11.036], [10.291, 7.312, 8.318], [7.688, 7.738, 7.793], [4.943, 3.433, 7.906], [4.054, 6.858, 15.871], [8.811, 6.591, 8.125], [9.366, 3.856, 6.852], [3.839, 0.305, 6.551], [3.686, 8.426, 11.156], [5.399, 0.698, 6.947], [3.361, 3.231, 11.25], [8.831, 5.045, 12.641], [7.142, 2.894, 13.063], [3.657, 3.704, 16.088], [1.032, 6.132, 12.532], [8.389, 3.6, 12.176], [5.242, 8.067, 9.005], [7.787, 3.537, 10.652], [1.227, 1.887, 11.465], [3.756, 8.474, 9.576], [8.5, 3.417, 5.463], [6.584, 8.789, 8.382], [4.88, 1.826, 13.041], [0.52, 6.054, 14.071], [1.533, 9.385, 7.402], [3.312, 3.668, 7.695], [7.314, 9.8, 9.431], [7.175, 0.657, 14.243], [0.505, 9.265, 9.795], [5.182, 1.82, 8.138], [9.753, 3.489, 16.691], [3.534, 7.467, 18.323], [3.903, 3.142, 12.777], [1.046, 8.33, 8.581], [0.441, 9.973, 12.313], [8.657, 10.195, 22.599], [5.159, 1.13, 24.126], [6.65, 5.521, 14.136], [10.668, 7.893, 16.818], [6.986, 1.898, 18.291], [6.958, 3.26, 19.95], [6.881, 9.887, 18.649], [1.794, 2.217, 20.518], [10.39, 3.116, 20.048], [10.404, 6.063, 22.317], [1.652, 4.944, 22.603], [3.407, 0.807, 22.314], [3.405, 6.054, 22.308], [10.094, 9.328, 18.207], [10.407, 0.812, 22.306], [8.688, 4.625, 20.42], [1.872, 6.063, 18.822], [6.907, 7.53, 23.699], [1.655, 1.129, 24.127], [10.107, 9.002, 15.188], [3.431, 8.737, 20.05], [1.652, 3.571, 24.077], [0.627, 3.669, 15.853], [4.916, 1.506, 16.77], [5.152, 3.572, 24.081], [8.59, 5.947, 18.614], [3.404, 3.528, 22.121], [10.484, 6.853, 18.83], [5.262, 0.622, 18.602], [8.654, 6.382, 24.133], [5.164, 7.397, 20.263], [3.546, 4.89, 18.629], [1.842, 7.482, 20.238], [1.456, 6.28, 16.879], [10.405, 8.786, 22.12], [6.906, 8.784, 22.116], [6.905, 8.541, 20.087], [10.406, 7.533, 23.705], [5.156, 6.381, 24.122], [5.211, 4.68, 20.492], [10.407, 3.536, 22.119], [6.854, 4.734, 18.527], [3.407, 7.527, 23.696], [3.406, 8.78, 22.112], [10.407, 2.279, 23.701], [6.908, 0.811, 22.309], [6.907, 2.277, 23.704], [3.392, 3.365, 19.998], [9.085, 6.695, 16.792], [8.657, 1.129, 24.127], [1.656, 10.194, 22.598], [3.406, 2.277, 23.705], [10.353, 8.488, 20.07], [5.078, 2.18, 19.924], [8.655, 8.824, 24.072], [5.227, 5.969, 18.878], [5.155, 8.822, 24.07], [8.658, 3.571, 24.074], [5.155, 4.939, 22.602], [6.907, 6.059, 22.311], [8.656, 4.946, 22.604], [0.314, 1.152, 13.877], [3.336, 10.302, 18.757], [8.463, 4.114, 15.925], [1.658, 8.823, 24.071], [5.157, 10.193, 22.598], [5.178, 9.937, 20.486], [8.761, 0.622, 18.478], [1.658, 6.382, 24.128], [9.225, 1.947, 16.847], [6.901, 3.532, 22.123], [1.533, 9.904, 20.468], [1.27, 2.432, 14.691], [8.367, 9.749, 14.935], [0.372, 7.351, 11.682], [8.622, 2.09, 20.101], [6.712, 8.685, 16.786], [2.886, 2.291, 18.22], [2.379, 1.314, 15.77], [8.608, 6.034, 14.579], [1.528, 4.669, 20.304], [10.631, 1.412, 18.85], [7.853, 10.392, 16.604], [1.618, 9.922, 14.486], [2.552, 3.237, 13.693], [1.837, 0.849, 19.213], [8.515, 7.335, 20.13], [2.642, 5.364, 15.082], [9.565, 2.572, 12.482], [6.784, 7.292, 18.183], [7.103, 2.208, 15.987], [8.735, 9.877, 20.432]]}, "run_times": ["melt and quench of 2 cells with the learned potential PET-MAD, 64 runs (164 atoms): 2,057 to 6,006 s each on 4 vCPUs (AMD EPYC, Intel Xeon).", "r²SCAN relaxation in VASP, 128 runs (164 atoms): 803 to 10,857 s each on 16 vCPUs (AMD EPYC, Intel Xeon).", "HSE06 single point in VASP, 4 runs (164 atoms): 1,574 to 2,315 s each on 16 vCPUs (AMD EPYC, Intel Xeon)."]}